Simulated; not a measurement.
{"material": "KTaO₃/LaGa₀.₇₅In₀.₂₅O₃ on KTaO₃(001)", "family": "junctions of perovskite oxides", "design": {"substrate": "KTaO3", "face": "001", "first": "KTaO3", "second": "LaGa0.75In0.25O3"}, "junction": "KTaO₃/LaGa₀.₇₅In₀.₂₅O₃ on KTaO₃(001)", "structure": "perovskite", "substrate": "KTaO₃", "face": "(001)", "method": {"program": "dft", "version": "0.2.0 for most permittivities and relaxations of superlattices", "settings": "PAW at 520 eV. Each layer is relaxed in r²SCAN as a strained bulk crystal. Its band edges are those of a dielectric-dependent hybrid, which is PBE0 with its share of exact exchange set once to the inverse of the layer's electronic permittivity in r²SCAN. r²SCAN adds the shifts from a finer k-mesh and from spin–orbit coupling. The potentials at the atoms of an r²SCAN superlattice line up the two layers, whose middles are held while the interfaces relax, and the barriers are the mean of its two interfaces'."}, "check_against_measurements": {"summary": "The barrier for holes was compared with five measured junctions (Schafranek et al., 2011; Treske et al., 2015; Baniecki et al., 2017; Kim et al., 2019; Hoffmann et al., 2026), which are too few for a verdict. Two of the five are photoemission values that their authors think 0.3 and 0.4 eV too small, and two more junctions were left out since laboratories disagree. Its mean error was 0.58 eV in a value, more than the measured values' mean size of 0.34 eV, and 0.43 eV in a change between two junctions, which beats predicting no change (0.73 eV) only through one of the five. Two barriers calculated as 1.1 eV were measured as 0.16 and 0.30 eV, and one calculated as −0.54 eV as 0.15 eV. HSE06, which hadn't been chosen beforehand, did better on the same five, with 0.37 eV in a value and 0.16 eV in a change. The barrier for electrons did worse than predicting no change, with a mean error of 1.2 eV on six junctions, whose values were derived from valence offsets and gaps, or from tunnelling fits that their authors call underestimates (Kim et al., 2017 and 2019; Cho et al., 2021). Alloys and the gaps are unchecked.", "properties": {"barrier for holes": {"bar": "missed, with too few cases, an error in a change of 0.43 eV, against a bar of 0.35 and 0.73 for predicting no change, and an error in a value of 0.58 eV, against a bar of 0.17", "least_change_taken_as_resolved": "0.75 eV"}}, "failed": {"barrier for electrons": "an error in a change of 0.83 eV, against a bar of 0.13 and 0.27 for predicting no change"}}, "warnings": "An alloy is one small ordered cell, the interfaces are undoped, and the atoms don't vibrate. Whether a layer could be grown, or would relax its strain, separate or take another structure, is untested. Each bulk layer keeps a centre of inversion, so a ferroelectric is calculated unpolarised. The superlattice's free planes can polarise. In five junctions with a titanate, barring their moves in the plane changed the r²SCAN line-up by up to 0.05 eV. Relaxed in the DFT code's r²SCAN, eleven alloys' lattice constants lay from 0.1% below to 0.8% above the interpolated ones, so an alloy's strains can be out by that much. Two B cations in equal amounts are in rock-salt order, whose gap may be far from a random alloy's. The layers share an AO plane at one interface and a BO₂ plane at the other, and the barriers are the mean of the two. Those planes leave no charge even where the cations' valences differ, so any electron gas is left out.", "definitions": "The barrier for electrons is the second layer's conduction edge less the first's, and that for holes is the first's valence edge less the second's. Of the four methods, the last is the result, and the only one that the check against measurements speaks of. The substrate only sets the lattice in the plane. Strain is positive under tension, against a lattice that in an alloy is interpolated linearly between calculated ones.", "barriers_from_the_first_layer_into_the_second_eV": {"r²SCAN": {"electrons": 1.586, "holes": -0.178}, "HSE06": {"electrons": 1.562, "holes": -0.131}, "dielectric-dependent hybrid": {"electrons": 1.556, "holes": -0.05}, "that hybrid with spin–orbit coupling": {"electrons": 1.706, "holes": -0.053}}, "calculated_alignment": "between straddling and staggered, as one barrier is under 0.1 eV", "layers": [{"material": "KTaO₃", "is_an_ordered_model_of_an_alloy": false, "strains_along_the_cell_vectors_in_the_plane_percent": [0.0, 0.0], "principal_strains_in_the_plane_percent": [0.0, 0.0], "strain_along_the_growth_percent": -0.0, "mean_bonds_A": {"Ta–O": 1.995}, "mean_B_O_B_angles_degrees": {"in the plane": 180.0, "across the plane": 180.0}, "electronic_permittivity_r2scan": 4.91, "share_of_exact_exchange": 0.204, "orbitals_of_the_edges_r2scan": {"valence": {"O 2p": 1.0}, "conduction": {"Ta 5d": 1.0}}, "gap_eV": {"r²SCAN": 2.626, "HSE06": 3.579, "dielectric-dependent hybrid": 3.922, "that hybrid with spin–orbit coupling": 3.775}, "structure_before_relaxing_A": {"symbols": ["O", "O", "O", "O", "O", "O", "O", "O", "O", "O", "O", "O", "Ta", "Ta", "Ta", "Ta", "K", "K", "K", "K"], "cell": [[5.643, 0.0, 0.0], [0.0, 5.643, 0.0], [0.0, 0.0, 7.98]], "positions": [[1.269675, 1.551825, -0.19951], [4.091175, 1.269675, 0.19951], [1.551825, 4.373325, -0.19951], [4.373325, 4.091175, 0.19951], [0.282136, 0.0, 1.995], [2.539364, 2.8215, 1.995], [1.269675, 1.551825, 4.18951], [4.091175, 1.269675, 3.79049], [1.551825, 4.373325, 4.18951], [4.373325, 4.091175, 3.79049], [-0.282136, 0.0, 5.985], [3.103636, 2.8215, 5.985], [0.0, 0.0, 0.0], [2.8215, 2.8215, 0.0], [0.0, 0.0, 3.99], [2.8215, 2.8215, 3.99], [2.8215, 0.0, 1.995], [0.0, 2.8215, 1.995], [2.8215, 0.0, 5.985], [0.0, 2.8215, 5.985]]}, "structure_after_relaxing_A": {"symbols": ["O", "O", "O", "O", "O", "O", "O", "O", "O", "O", "O", "O", "Ta", "Ta", "Ta", "Ta", "K", "K", "K", "K"], "cell": [[5.643, 0.0, 0.0], [0.0, 5.643, 0.0], [0.0, 0.0, 7.979833]], "positions": [[1.410542, 1.410984, 7.979311], [4.232042, 1.410516, 0.000522], [1.410958, 4.232484, 7.979311], [4.232458, 4.232016, 0.000522], [0.000791, -5.2e-05, 1.994958], [2.820709, 2.821448, 1.994958], [1.410542, 1.410984, 3.990439], [4.232042, 1.410516, 3.989395], [1.410958, 4.232484, 3.990439], [4.232458, 4.232016, 3.989395], [5.642209, 5.2e-05, 5.984875], [2.822291, 2.821552, 5.984875], [0.0, -0.0, 0.0], [2.8215, 2.8215, 0.0], [0.0, -0.0, 3.989917], [2.8215, 2.8215, 3.989917], [2.821659, -0.000217, 1.994958], [-0.000159, 2.821283, 1.994958], [2.821341, 0.000217, 5.984875], [0.000159, 2.821717, 5.984875]]}}, {"material": "LaGa₀.₇₅In₀.₂₅O₃", "is_an_ordered_model_of_an_alloy": true, "strains_along_the_cell_vectors_in_the_plane_percent": [0.93, 0.93], "principal_strains_in_the_plane_percent": [0.93, 0.93], "strain_along_the_growth_percent": -0.48, "mean_bonds_A": {"In–O": 2.136, "Ga–O": 2.006}, "mean_B_O_B_angles_degrees": {"in the plane": 154.5, "across the plane": 152.8}, "electronic_permittivity_r2scan": 4.6, "share_of_exact_exchange": 0.218, "orbitals_of_the_edges_r2scan": {"valence": {"O 2p": 0.93, "In 4d": 0.005, "La 5p": 0.015, "La 5d": 0.031, "La 4f": 0.012}, "conduction": {"O 2s": 0.257, "O 2p": 0.134, "In 5s": 0.139, "Ga 4s": 0.305, "La 5s": 0.018, "La 6s": 0.125, "La 5d": 0.012, "La 4f": 0.01}}, "gap_eV": {"r²SCAN": 4.034, "HSE06": 5.01, "dielectric-dependent hybrid": 5.427, "that hybrid with spin–orbit coupling": 5.427}, "structure_before_relaxing_A": {"symbols": ["O", "O", "O", "O", "O", "O", "O", "O", "O", "O", "O", "O", "In", "Ga", "Ga", "Ga", "La", "La", "La", "La"], "cell": [[5.643, 0.0, 0.0], [0.0, 5.643, 0.0], [0.0, 0.0, 7.863201]], "positions": [[1.269675, 1.551825, -0.196577], [4.091175, 1.269675, 0.196577], [1.551825, 4.373325, -0.196577], [4.373325, 4.091175, 0.196577], [0.282155, 0.0, 1.9658], [2.539345, 2.8215, 1.9658], [1.269675, 1.551825, 4.128177], [4.091175, 1.269675, 3.735024], [1.551825, 4.373325, 4.128177], [4.373325, 4.091175, 3.735024], [-0.282155, 0.0, 5.897401], [3.103655, 2.8215, 5.897401], [0.0, 0.0, 0.0], [2.8215, 2.8215, 0.0], [0.0, 0.0, 3.931601], [2.8215, 2.8215, 3.931601], [2.8215, 0.0, 1.9658], [0.0, 2.8215, 1.9658], [2.8215, 0.0, 5.897401], [0.0, 2.8215, 5.897401]]}, "structure_after_relaxing_A": {"symbols": ["O", "O", "O", "O", "O", "O", "O", "O", "O", "O", "O", "O", "In", "Ga", "Ga", "Ga", "La", "La", "La", "La"], "cell": [[5.643, 0.0, 0.0], [0.0, 5.643, 0.0], [-0.017348, 0.003072, 7.869305]], "positions": [[1.209363, 1.724059, 7.519101], [3.910035, 1.210483, 0.341557], [1.715616, 4.435589, 7.527747], [4.416289, 3.922013, 0.350204], [0.455795, 0.105896, 2.071363], [2.351213, 2.929911, 1.999835], [1.252291, 1.576044, 4.277091], [4.067727, 1.259009, 3.601372], [1.557924, 4.387063, 4.267933], [4.373361, 4.070028, 3.592214], [5.169857, -0.102824, 5.797942], [3.274439, 2.71616, 5.86947], [-0.0, -0.0, 0.0], [2.8215, 2.8215, 0.0], [-0.008674, 0.001536, 3.934652], [2.812826, 2.823036, 3.934652], [2.856244, -0.205798, 2.010901], [-0.045041, 2.644103, 2.021111], [2.769407, 0.208869, 5.858404], [0.027692, 3.001968, 5.848194]]}}], "superlattice": {"thicknesses_A": {"KTaO₃": 21.9, "LaGa₀.₇₅In₀.₂₅O₃": 25.6}, "atoms_held": [1, 3, 6, 8, 11, 14, 17, 20, 23, 26, 29, 31, 34, 36, 39, 42, 45, 48, 51, 53, 56, 59, 63, 66, 70, 73, 76, 79, 82, 85, 89, 92, 95, 98, 102, 105, 108, 111, 115, 118], "structure_before_relaxing_A": {"symbols": ["O", "O", "O", "O", "O", "O", "O", "O", "O", "O", "O", "O", "O", "O", "O", "O", "O", "O", "O", "O", "O", "O", "O", "O", "O", "O", "O", "O", "O", "O", "O", "O", "O", "Ta", "Ta", "Ta", "Ta", "Ta", "Ta", "Ta", "Ta", "Ta", "Ta", "Ta", "K", "K", "K", "K", "K", "K", "K", "K", "K", "K", "K", "O", "O", "O", "O", "O", "O", "O", "O", "O", "O", "O", "O", "O", "O", "O", "O", "O", "O", "O", "O", "O", "O", "O", "O", "O", "O", "O", "O", "O", "O", "O", "O", "O", "O", "O", "O", "O", "O", "O", "In", "In", "In", "Ga", "Ga", "Ga", "Ga", "Ga", "Ga", "Ga", "Ga", "Ga", "Ga", "La", "La", "La", "La", "La", "La", "La", "La", "La", "La", "La", "La", "La"], "cell": [[5.643, 0.0, 0.0], [0.0, 5.643, 0.0], [-0.056381, 0.009984, 47.519782]], "positions": [[1.354161, 1.420968, 47.51926], [1.410542, 1.410984, 7.979311], [1.410542, 1.410984, 15.959144], [4.232042, 1.410516, 7.980355], [4.232042, 1.410516, 15.960188], [1.354577, 4.242468, 47.51926], [1.410958, 4.232484, 7.979311], [1.410958, 4.232484, 15.959144], [4.232458, 4.232016, 7.980355], [4.232458, 4.232016, 15.960188], [0.000791, 5.642948, 1.994958], [0.000791, 5.642948, 9.974791], [0.000791, 5.642948, 17.954624], [2.820709, 2.821448, 1.994958], [2.820709, 2.821448, 9.974791], [2.820709, 2.821448, 17.954624], [1.410542, 1.410984, 3.990439], [1.410542, 1.410984, 11.970272], [1.410542, 1.410984, 19.950105], [4.232042, 1.410516, 3.989395], [4.232042, 1.410516, 11.969228], [4.232042, 1.410516, 19.949061], [1.410958, 4.232484, 3.990439], [1.410958, 4.232484, 11.970272], [1.410958, 4.232484, 19.950105], [4.232458, 4.232016, 3.989395], [4.232458, 4.232016, 11.969228], [4.232458, 4.232016, 19.949061], [-0.000791, 5.643052, 5.984875], [-0.000791, 5.643052, 13.964708], [2.822291, 2.821552, 5.984875], [2.822291, 2.821552, 13.964708], [2.822291, 2.821552, 21.944541], [-0.0, -0.0, -0.0], [-0.0, 5.643, 7.979833], [-0.0, 5.643, 15.959666], [2.8215, 2.8215, 7.979833], [2.8215, 2.8215, 15.959666], [-0.0, 5.643, 3.989917], [-0.0, 5.643, 11.96975], [-0.0, 5.643, 19.949583], [2.8215, 2.8215, 3.989917], [2.8215, 2.8215, 11.96975], [2.8215, 2.8215, 19.949583], [2.821659, 5.642783, 1.994958], [2.821659, 5.642783, 9.974791], [2.821659, 5.642783, 17.954624], [-0.000159, 2.821283, 1.994958], [-0.000159, 2.821283, 9.974791], [-0.000159, 2.821283, 17.954624], [2.821341, 5.643217, 5.984875], [2.821341, 5.643217, 13.964708], [0.000159, 2.821717, 5.984875], [0.000159, 2.821717, 13.964708], [0.000159, 2.821717, 21.944541], [1.222374, 1.721755, 23.561663], [1.205026, 1.724827, 31.430968], [1.187678, 1.727899, 39.300273], [3.905698, 1.211251, 24.253424], [3.88835, 1.214323, 32.122729], [3.871002, 1.217395, 39.992034], [3.910035, 1.210483, 0.341557], [1.728627, 4.433285, 23.570309], [1.711279, 4.436357, 31.439614], [1.693931, 4.439429, 39.308919], [4.411952, 3.922781, 24.262071], [4.394604, 3.925853, 32.131376], [4.377256, 3.928925, 40.000681], [4.416289, 3.922013, 0.350204], [0.451458, 0.106664, 25.98323], [0.43411, 0.109736, 33.852535], [0.416762, 0.112808, 41.72184], [2.346876, 2.930679, 25.911702], [2.329528, 2.933751, 33.781007], [2.31218, 2.936823, 41.650312], [1.247954, 1.576812, 28.188958], [1.230606, 1.579884, 36.058263], [1.213258, 1.582956, 43.927568], [4.06339, 1.259777, 27.513239], [4.046042, 1.262849, 35.382544], [4.028694, 1.265921, 43.251849], [1.553587, 4.387831, 28.1798], [1.536239, 4.390903, 36.049105], [1.518891, 4.393975, 43.91841], [4.369024, 4.070796, 27.504081], [4.351676, 4.073868, 35.373386], [4.334328, 4.07694, 43.242691], [5.182868, 5.537872, 21.840504], [5.16552, 5.540944, 29.709809], [5.148172, 5.544016, 37.579114], [5.130824, 5.547088, 45.448419], [3.270102, 2.716928, 29.781337], [3.252754, 2.72, 37.650642], [3.235406, 2.723072, 45.519947], [-0.004337, 5.643768, 23.911867], [-0.021685, 5.64684, 31.781172], [-0.039033, 5.649912, 39.650477], [2.817163, 2.822268, 23.911867], [2.799815, 2.82534, 31.781172], [2.782467, 2.828412, 39.650477], [2.8215, 2.8215, 0.0], [-0.013011, 5.645304, 27.846519], [-0.030359, 5.648376, 35.715824], [-0.047707, 5.651448, 43.585129], [2.808489, 2.823804, 27.846519], [2.791141, 2.826876, 35.715824], [2.773793, 2.829948, 43.585129], [2.851907, 5.43797, 25.922768], [2.834559, 5.441042, 33.792073], [2.817211, 5.444114, 41.661378], [5.593622, 2.644871, 25.932978], [5.576274, 2.647943, 33.802283], [5.558926, 2.651015, 41.671588], [2.782418, 0.206565, 21.900966], [2.76507, 0.209637, 29.770271], [2.747722, 0.212709, 37.639576], [2.730374, 0.215781, 45.508881], [0.023355, 3.002736, 29.760061], [0.006007, 3.005808, 37.629366], [-0.011341, 3.00888, 45.498671]]}, "structure_after_relaxing_A": {"symbols": ["O", "O", "O", "O", "O", "O", "O", "O", "O", "O", "O", "O", "O", "O", "O", "O", "O", "O", "O", "O", "O", "O", "O", "O", "O", "O", "O", "O", "O", "O", "O", "O", "O", "Ta", "Ta", "Ta", "Ta", "Ta", "Ta", "Ta", "Ta", "Ta", "Ta", "Ta", "K", "K", "K", "K", "K", "K", "K", "K", "K", "K", "K", "O", "O", "O", "O", "O", "O", "O", "O", "O", "O", "O", "O", "O", "O", "O", "O", "O", "O", "O", "O", "O", "O", "O", "O", "O", "O", "O", "O", "O", "O", "O", "O", "O", "O", "O", "O", "O", "O", "O", "In", "In", "In", "Ga", "Ga", "Ga", "Ga", "Ga", "Ga", "Ga", "Ga", "Ga", "Ga", "La", "La", "La", "La", "La", "La", "La", "La", "La", "La", "La", "La", "La"], "cell": [[5.643, 0.0, 0.0], [0.0, 5.643, 0.0], [-0.056381, 0.009984, 47.519782]], "positions": [[1.348521, 1.411289, 47.217368], [1.410542, 1.410984, 7.979311], [1.403796, 1.413041, 15.932613], [4.232042, 1.410516, 7.980355], [4.230124, 1.415181, 15.973496], [1.335197, 4.268922, 47.211496], [1.410958, 4.232484, 7.979311], [1.404118, 4.237516, 15.933142], [4.232458, 4.232016, 7.980355], [4.228238, 4.237163, 15.974235], [0.089454, 5.648499, 1.966485], [0.000791, 5.642948, 9.974791], [0.059437, 5.647111, 17.939908], [2.748234, 2.834806, 1.983495], [2.820709, 2.821448, 9.974791], [2.739891, 2.823864, 17.939029], [1.403506, 1.413235, 3.997342], [1.410542, 1.410984, 11.970272], [1.433349, 1.38646, 20.080418], [4.239721, 1.411336, 3.945726], [4.232042, 1.410516, 11.969228], [4.206138, 1.399367, 19.831353], [1.40531, 4.24699, 4.000442], [1.410958, 4.232484, 11.970272], [1.448694, 4.290945, 20.078656], [4.23913, 4.247777, 3.947725], [4.232458, 4.232016, 11.969228], [4.226833, 4.246291, 19.835214], [-0.012377, 5.648118, 5.981707], [-0.000791, 5.643052, 13.964708], [2.831791, 2.825259, 5.982699], [2.822291, 2.821552, 13.964708], [3.027534, 2.75438, 21.860581], [-0.043511, 0.026674, 0.055318], [0.0, 5.643, 7.979833], [0.006819, 5.654642, 15.937143], [2.8215, 2.8215, 7.979833], [2.818346, 2.833331, 15.959763], [0.001866, 5.656618, 4.023677], [0.0, 5.643, 11.96975], [-0.017448, 5.710448, 19.914465], [2.811076, 2.83622, 3.91326], [2.8215, 2.8215, 11.96975], [2.846672, 2.905502, 19.963116], [2.819793, 5.663146, 1.967373], [2.821659, 5.642783, 9.974791], [2.816205, 5.668508, 17.914044], [-0.00778, 2.842531, 1.970652], [-0.000159, 2.821283, 9.974791], [0.000747, 2.843405, 17.92563], [2.822473, 5.648552, 5.976125], [2.821341, 5.643217, 13.964708], [-0.003174, 2.82712, 5.976326], [0.000159, 2.821717, 13.964708], [0.025826, 2.891771, 22.024411], [1.407513, 1.54875, 23.728341], [1.205026, 1.724827, 31.430968], [1.183081, 1.731188, 39.31454], [3.994842, 1.22833, 24.202081], [3.88835, 1.214323, 32.122729], [3.866739, 1.215222, 40.017575], [4.274031, 1.439768, -0.009057], [1.802981, 4.441386, 23.694787], [1.711279, 4.436357, 31.439614], [1.698398, 4.441701, 39.323834], [4.359582, 3.968081, 24.338587], [4.394604, 3.925853, 32.131376], [4.374568, 3.925925, 40.029938], [4.226108, 4.278297, -0.020676], [0.4413, 0.080985, 26.024513], [0.43411, 0.109736, 33.852535], [0.39649, 0.108103, 41.736808], [2.36425, 2.913699, 25.97091], [2.329528, 2.933751, 33.781007], [2.32045, 2.934992, 41.678215], [1.258592, 1.573465, 28.206299], [1.230606, 1.579884, 36.058263], [1.164618, 1.605052, 43.922565], [4.079674, 1.263048, 27.533997], [4.046042, 1.262849, 35.382544], [3.989493, 1.219958, 43.340391], [1.57015, 4.389919, 28.205105], [1.536239, 4.390903, 36.049105], [1.540865, 4.425131, 43.919101], [4.385001, 4.057195, 27.535123], [4.351676, 4.073868, 35.373386], [4.36651, 4.045755, 43.343824], [5.323263, 5.638642, 21.833804], [5.166748, 5.540216, 29.722959], [5.148172, 5.544016, 37.579114], [5.26633, 5.620031, 45.517236], [3.275953, 2.713698, 29.801591], [3.252754, 2.72, 37.650642], [3.10976, 2.767036, 45.532032], [0.036643, 5.580594, 23.946667], [-0.021685, 5.64684, 31.781172], [-0.042086, 5.647137, 39.658288], [2.810795, 2.815594, 24.023499], [2.799815, 2.82534, 31.781172], [2.782079, 2.825438, 39.659269], [2.835181, 2.858196, 0.017799], [-0.009369, 5.635801, 27.869273], [-0.030359, 5.648376, 35.715824], [-0.024829, 5.630437, 43.615049], [2.823774, 2.830003, 27.879632], [2.791141, 2.826876, 35.715824], [2.729652, 2.805846, 43.616918], [2.853216, 5.46191, 25.951524], [2.834559, 5.441042, 33.792073], [2.815077, 5.428415, 41.689055], [5.607662, 2.627226, 25.943312], [5.576274, 2.647943, 33.802283], [5.548755, 2.636006, 41.707525], [2.818519, 0.212559, 22.137037], [2.768505, 0.210217, 29.781049], [2.747722, 0.212709, 37.639576], [2.763506, 0.113959, 45.548922], [0.027869, 3.000368, 29.760509], [0.006007, 3.005808, 37.629366], [-0.082793, 2.911797, 45.558613]]}}, "run_times": ["r²SCAN relaxation of a strained layer in the DFT code, 4 runs (20 atoms): 20 to 120 s each on 16 vCPUs (AMD EPYC, Intel Xeon).", "r²SCAN bands and permittivity of a strained layer in the DFT code, 2 runs (20 atoms): 50 to 153 s each on 16 vCPUs (AMD EPYC, Intel Xeon).", "r²SCAN, HSE06, dielectric-dependent hybrid and spin–orbit levels of a strained layer in the DFT code, 2 runs (20 atoms): 105 to 338 s each on 16 vCPUs (AMD EPYC, Intel Xeon).", "r²SCAN relaxation of the superlattice (120 atoms): 308 s on 16 vCPUs (Intel Xeon)."]}